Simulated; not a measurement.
{"formula": "Ca2IrO4", "space_group": "I4_1/acd", "property": "plasma frequency and Fermi velocity", "method": {"name": "r²SCAN", "program": "The DFT code and BoltzTraP2 26.3.1", "known_error": "In our tests on 28 metals, its plasma frequencies missed the measured ones by 13% in the median and were mostly too high, most of all in the magnets Fe and FeSn, at 1.7 and 2.6 times the measured."}, "notes": ["BoltzTraP2 interpolated the bands from 8846 irreducible k-points. The sums over the Fermi surface are at 300 K, without spin–orbit coupling. The plasma frequency is Drude's, unscreened. All electrons are taken to have one mean free path λ, which isn't calculated. Correlations that make electrons heavier are left out.", "These are the figures of the magnetic order that is given, and can change much with that order.", "The remaining notes are on the crystal's structure and ground state.", "Without a U, r²SCAN can turn an insulating oxide or halide with moments into a metal.", "The magnetic orders were compared without spin–orbit coupling, which is strong on Ir, and can change which is lowest.", "r²SCAN can give a metal moments that are too large, or that the real one lacks, and can choose the wrong order."], "caution": "The crystal's structure or ground state is in some doubt; see the notes after the results.", "structure": {"origin_choice": 2, "cell": {"a": 5.34, "c": 24.76}, "sites": [["Ca", "16d", 0, 0.25, 0.0491], ["Ir", "8a", 0, 0.25, 0.375], ["O", "16d", 0, 0.25, 0.2923], ["O", "16f", 0.1775, 0.4275, 0.125]], "relaxed_in": "r²SCAN", "starting_structure": "a guess, made by putting other elements into another crystal's structure, and relaxing or resizing it with learned potentials"}, "values": {"plasma_frequency_eV": 2.23, "rms_fermi_velocity_1e5_m_per_s": 2.84, "resistivity_times_mean_free_path_1e-16_ohm_m2": 30.7, "lowest_plasma_frequency_eV": 0.24, "highest_plasma_frequency_eV": 2.72, "resistivity_times_mean_free_path_along_best_axis_1e-16_ohm_m2": 20.6, "resistivity_times_mean_free_path_along_worst_axis_1e-16_ohm_m2": null, "spin_polarisation_of_current_percent": -99}, "ground_state": {"method": "r²SCAN", "program": "dft", "energy_above_hull_meV_per_atom": 75, "magnetic_order": "ferromagnetic", "kind_of_order_is_decided_in_this_method": false}, "notes_on_the_results": {"notes": ["The plasma frequency is 2.72 eV in the ab plane and 0.24 along c, with a root mean square of 2.23.", "The resistivity times λ is 20.6 × 10⁻¹⁶ Ω m² in the ab plane and 1600 along c, with a harmonic mean of 30.7. A product of over 999 isn't given as a value, since it is only rough, and the k-mesh's noise can make it far too low.", "The mean plasma frequency is 0.16 eV for the majority spin and 2.22 eV for the minority spin, which add in squares. In these sums the two spins have 0.02 and 0.28 states per eV and atom, with root-mean-square velocities of 0.80 and 2.92 × 10⁵ m/s. With one relaxation time, the current's spin polarisation is 99%, in favour of the minority spin.", "The remaining notes are on the crystal's structure and ground state.", "Another structure of this formula, one from OQMD in space group Cmmm, lies 39 meV per atom below the crystal.", "Another structure of this formula, one from the Materials Project in space group P-62m, lies 32 meV per atom below the crystal.", "The magnetic order is undecided, since the lowest states are too close to rank with confidence.", "The Ir ions lie on a symmetry axis and, by a rough count from the net moment, may have their d level partly filled. Uniform strains that split it led to no clearly lower state, but no run started from a Jahn–Teller distortion that alternates from ion to ion. So r²SCAN could have missed a gap that needs such a distortion, or an order of the orbitals or charges.", "The ground state's Fermi level lies about 0.8 eV below a gap of about 1.3 eV, with 4 holes between them for every 28 atoms.", "Spin–orbit coupling takes the ground state's density of states at the Fermi level from 0.31 to 0.22 per eV per atom.", "Spin–orbit coupling takes the ground state's largest spin moment from 0.42 to 0.06 μB."]}, "run_times": {"this_property": ["r²SCAN single point with band energies, 43 runs (28 atoms, 256 k-points, spin-polarised): from 29 s (bands at 30 k-points) to 2.6 min (bands at 320 k-points) on 16 vCPUs (AMD EPYC), summing to 68 min.", "BoltzTraP2, band interpolation and Boltzmann transport, 6 runs (28 atoms): from 4 s (19 bands, 157 irreducible k-points) to 79 s (19 bands, 3,159 irreducible k-points) on 4 vCPUs, summing to 1.9 min.", "BoltzTraP2, band interpolation and Boltzmann transport (28 atoms, 20 bands, 8,846 irreducible k-points): 7.7 min on 32 vCPUs (AMD EPYC).", "Together these used 22 vCPU-hours."]}}